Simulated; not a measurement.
{"formula": "Tm2S3", "space_group": "Ia-3", "property": "an insulator's optical gap, which is its quasiparticle gap less the exciton's binding", "method": {"name": "G₀W₀ with the Wannier–Mott model, starting from the crystal as relaxed in r²SCAN", "program": "dft", "as_run": ["Optical gap by G₀W₀, with the Wannier–Mott model in place of the Bethe–Salpeter equation, in the DFT code, from r²SCAN's states on its structure from r²SCAN. Spin–orbit coupling, phonons and the ions' screening are left out."], "by_quantity": ["optical gap: G₀W₀ and the Wannier–Mott model, for the lowest exciton, which may be dark or indirect; with the binding by the Wannier–Mott model"], "in_general": "The lowest singlet exciton's binding energy is taken off G₀W₀'s gap from r²SCAN, which copper can make 1 eV too low. Spin–orbit coupling, phonons and the ions' screening are left out. The result missed 45 measured optical gaps above 3 eV by 0.4 eV on average, against HSE06's 0.8. It was 0.3 eV too high in d⁰ and f⁰ oxides under 5 eV, probably partly because our basis is incomplete, and averaged 0.3 too low above 5 eV. The DFT code calculates the quasiparticle levels and solves the equation. Our own scripts extrapolate both in k-points and basis, subtract the binding from the gap, and use the Wannier–Mott formula for an exciton that is too wide.", "caveats": ["No parameter was fitted to measurement, but r²SCAN is G₀W₀'s usual start here because it came nearest to measured gaps in tests, which may have included this crystal.", "Our PAW files hold the 4f electrons of Tm in the core, as those of a trivalent ion, so its 4f moments and levels are left out unless a method treats that shell by name."]}, "notes": ["Optical gap by G₀W₀, with the Wannier–Mott model in place of the Bethe–Salpeter equation, in the DFT code, from r²SCAN's states on its structure from r²SCAN. Spin–orbit coupling, phonons and the ions' screening are left out.", "The 4f electrons of Tm are held in the core, so this is the gap between the other bands, and any 4f level inside it is missed. There is no harder PAW file with that core, so every run has the usual one for Tm."], "caution": "Some of these results are doubtful; see the notes after them.", "structure": {"cell": {"a": 12.488}, "sites": [["Tm", "8a", 0, 0, 0], ["Tm", "24d", 0.2981, 0, 0.25], ["S", "48e", 0.0892, 0.1434, 0.6335]], "relaxed_in": "r²SCAN", "starting_structure": "a measured one from the Crystallography Open Database"}, "values": {"optical_gap_by_G₀W₀_and_the_Wannier–Mott_model_in_eV": "3.72 (with the binding by the Wannier–Mott model)", "energy_of_the_lowest_direct_exciton_by_G₀W₀_and_the_Wannier–Mott_model_in_eV": 3.72, "excess_of_the_least_direct_gap_over_the_band_gap_by_G₀W₀_before_the_exciton_in_eV": 0, "binding_energy_of_the_exciton_that_the_optical_gap_counts_in_eV": "0.15 (by the Wannier–Mott model)", "band_gap_by_G₀W₀_before_the_exciton_in_eV": 3.87, "is_found_to_have_a_dark_or_weak_lowest_exciton_with_no_bright_line_within_0.4_eV_(counted_as_no_if_its_brightness_isn't_calculated)": false}, "notes_on_the_results": {"notes": ["Band gap by G₀W₀: 3.87 eV, direct, at Γ.", "The exciton is too wide for the equation's k-meshes, so its binding there isn't settled. The Wannier–Mott model stands in, with r²SCAN's masses and an electronic permittivity of 5.45 by perturbation theory. It gives a binding energy of 0.15 eV. These bands suit that model poorly, so the value is rough. The exciton's brightness isn't calculated.", "Optical gap: 3.72 eV, with a numerical error of about 0.09 eV."], "on_the_method": {"caveats": ["The exciton is too wide for the equation's k-meshes, so its binding there isn't settled. The Wannier–Mott model stands in, with r²SCAN's masses and an electronic permittivity of 5.45 by perturbation theory. It gives a binding energy of 0.15 eV. These bands suit that model poorly, so the value is rough."], "uncertainty_of_the_calculation": {"optical gap": "0.09 eV"}}}, "run_times": {"this_calculation": ["G₀W₀@r²SCAN quasiparticle energies with their ground state, 3 runs (40 atoms): from 24 s (1 k-point, 2,371 bands, 100 eV screening cutoff) to 41 s (2 k-points, 2,371 bands, 100 eV screening cutoff) on 16 vCPUs (AMD EPYC), summing to 98 s.", "G₀W₀@r²SCAN quasiparticle energies with their ground state, 3 runs (40 atoms): from 89 s (2×2×2 k-mesh, 2,371 bands, 100 eV screening cutoff) to 8.2 min (1 k-point, 9,429 bands, 260 eV screening cutoff) on 60 vCPUs, summing to 12 min.", "r²SCAN single point with band energies, 2 runs (40 atoms, 4×4×4 k-mesh): 21 s (bands at 4 k-points) and 81 s (bands at 53 k-points) on 16 vCPUs.", "r²SCAN DFPT permittivity and Born charges with their ground state (40 atoms, 3×3×3 k-mesh, 4×4×4 k-mesh for the field's response in a reduced basis): 3.5 min on 16 vCPUs (AMD EPYC).", "BSE@r²SCAN singlet and triplet excitons with their ground state and RPA screening, 3 runs (40 atoms, 26 valence and 12 conduction bands, 782 empty bands in the screening, 50 eV screening cutoff): from 2.7 min (2×2×2 k-mesh) to 22 min (32 k-points) on 16 vCPUs (Intel Xeon), summing to 28 min.", "Together these used 22 vCPU-hours."]}}